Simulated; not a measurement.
{"material": "amorphous Sn₆₅Ga₂₃Al₁₂ oxide", "family": "amorphous oxide semiconductors", "design": {"base": "Sn", "second": "Al", "second_percent": 12, "third": "Ga", "third_percent": 23, "fourth": null, "fourth_percent": 0}, "nominal_atomic_percent": {"Al": 4.25, "Ga": 8.14, "O": 64.6, "Sn": 23.01}, "method": "One cell of this glass, which learned potentials quenched from the melt and DFT then relaxed. One cell's values scatter about the glass's. Springs kept the hot anions from pairing. So fast a quench leaves more disorder than a real glass has, and the composition may really crystallise or unmix. VASP then calculated the cells in r²SCAN+rVV10 at one k-point, without spin. A cell counts as relaxed if no force is over 0.15 eV/Å. A learned potential proposes how the ions follow a strain or a field, and directions in which it slides are pinned. That can leave one cell's modulus a fifth too high. The moduli are Voigt's averages, an upper bound. Neighbours are counted within 1.32 times the cation's usual distance to its three nearest anions, and their means are over the cations. The mean bond length averages each kind of bond's median. The formation energy is from the elements' crystals and molecules, whose runs had their own cutoff and k-meshes, with no correction. The electrons' responses are plain r²SCAN's. The spectrum is of independent electrons on a finer mesh, with the empty bands raised by HSE06's shift. Tauc's line is fitted where α is 30,000 to 200,000 per cm, and no gap is given where it ends well below the cells' lowest transitions. The index is at 633 nm, from ε∞ in a finite field, with that spectrum's dispersion.", "check_against_measurements": {"summary": "Against measurements on dense films and bulk glasses of oxides and oxynitrides, this method's mean error, and its root-mean-square error in a change, were: density 1% low and 5% (45 cases); Young's modulus 18% low and 21% (29 cases); index 1% high and 3% (34 cases); dielectric constant κ 3% low and 37% (76 cases); Tauc gap 13% low and 23% (31 cases, and 1 with no value). Over amorphous materials of all sorts, they were 1% high and 2% for 50 bond lengths, and 1% high and 13% for 53 coordination numbers. No formation energy or thermal conductivity was compared.", "properties": {"density": {"bar": "met", "least_change_taken_as_resolved": "12%"}, "Young's modulus": {"bar": "missed, with an error in a change of 21% (23% among films), against a bar of 11% and 64% for predicting no change", "least_change_taken_as_resolved": "26%"}, "refractive index": {"bar": "missed, with an error in a change of 4.1% among films, against a bar of 3.5% and 19% for predicting no change", "least_change_taken_as_resolved": "7%"}, "dielectric constant κ": {"bar": "missed, with an error in a change of 37% (45% among films), against a bar of 15% and 90% for predicting no change", "least_change_taken_as_resolved": "57%"}, "mean bond length": {"bar": "missed, with an error in a change of 2.7% among films, against a bar of 2% and 22% for predicting no change", "least_change_taken_as_resolved": "4%"}, "mean coordination number": {"bar": "missed, with an error in a change of 13% (15% among films), against a bar of 10% and 69% for predicting no change", "least_change_taken_as_resolved": "17%"}}}, "atoms_in_the_cell": {"Al": 5, "Ga": 9, "O": 67, "Sn": 23}, "density_g_per_cm3": 5.985, "youngs_modulus_gpa": 128.765, "mean_coordination": 5.432, "mean_bond_length_angstrom": 2.004, "formation_energy_ev_per_atom": -1.946, "bulk_modulus_gpa": 108.558, "shear_modulus_gpa": 49.437, "failures": [], "structure_from_the_learned_potential": {"cubic_cell_side_angstrom": 10.853, "positions_angstrom": {"Al": [[3.721, 8.655, 7.96], [9.738, 9.547, 6.582], [9.529, 9.029, 9.726], [0.97, 7.839, 7.264], [5.703, 5.572, 6.66]], "Ga": [[5.292, 6.461, 9.807], [6.763, 9.193, 8.824], [6.796, 2.798, 5.646], [6.587, 5.915, 1.663], [5.987, 1.162, 10.447], [9.428, 8.565, 2.387], [3.362, 6.01, 1.494], [7.996, 2.578, 1.453], [0.564, 5.137, 4.981]], "O": [[10.77, 9.957, 2.554], [1.469, 6.232, 1.188], [5.046, 5.225, 8.3], [9.391, 5.029, 5.085], [4.768, 2.53, 9.972], [2.292, 5.66, 4.36], [2.303, 8.981, 4.198], [10.155, 8.503, 8.045], [4.181, 10.257, 7.539], [2.88, 1.094, 0.335], [8.813, 8.163, 5.692], [6.547, 1.412, 1.312], [7.002, 6.703, 6.45], [9.11, 1.826, 0.048], [5.049, 10.171, 2.209], [6.858, 0.001, 4.538], [2.829, 7.673, 6.781], [0.735, 3.929, 6.549], [2.318, 9.027, 0.648], [10.746, 4.52, 2.977], [5.164, 8.626, 5.107], [4.314, 0.556, 4.805], [9.602, 10.247, 4.902], [5.796, 7.51, 0.87], [10.103, 7.251, 3.386], [7.59, 8.877, 3.017], [0.644, 9.277, 6.181], [3.694, 7.443, 2.743], [9.208, 5.547, 8.339], [6.752, 5.462, 10.505], [9.909, 0.391, 7.36], [7.034, 2.437, 3.862], [4.693, 5.873, 5.232], [2.22, 0.241, 2.967], [10.723, 1.595, 4.458], [3.559, 6.438, 10.549], [6.78, 4.151, 6.866], [5.929, 10.17, 10.345], [7.109, 6.226, 3.606], [2.571, 4.036, 1.724], [7.96, 7.962, 9.611], [7.898, 4.307, 1.902], [4.873, 5.163, 2.224], [10.42, 7.666, 10.555], [8.9, 1.328, 2.483], [8.438, 6.726, 1.387], [1.597, 3.908, 9.938], [0.611, 2.171, 1.398], [10.134, 4.762, 10.57], [0.236, 6.546, 6.239], [4.836, 3.305, 5.276], [1.18, 6.382, 8.602], [3.567, 2.889, 7.662], [4.399, 2.447, 2.6], [5.879, 1.614, 6.837], [8.605, 2.234, 6.022], [7.085, 9.638, 7.08], [7.087, 2.105, 9.216], [2.423, 2.956, 4.224], [5.194, 7.992, 8.721], [10.786, 10.417, 10.354], [10.224, 2.746, 8.344], [8.347, 10.342, 9.297], [2.175, 8.777, 8.958], [8.722, 9.587, 0.889], [1.682, 0.943, 6.075], [1.813, 0.951, 8.72]], "Sn": [[10.773, 2.038, 6.445], [2.806, 2.417, 9.527], [0.66, 4.309, 1.125], [1.575, 7.277, 10.359], [3.939, 4.34, 3.838], [7.025, 7.936, 4.743], [0.195, 4.601, 8.565], [3.184, 9.367, 2.434], [9.059, 6.404, 6.544], [5.575, 10.504, 6.162], [0.824, 10.454, 4.52], [8.681, 1.051, 4.412], [3.38, 7.381, 4.86], [3.334, 2.003, 5.828], [9.031, 5.592, 3.127], [10.16, 0.49, 1.207], [5.603, 3.188, 8.226], [1.91, 10.455, 10.117], [2.466, 2.058, 2.252], [5.635, 1.052, 3.224], [8.714, 6.234, 10.31], [6.689, 9.222, 1.206], [8.941, 1.308, 8.921]]}}, "structure_relaxed_by_dft": {"cubic_cell_side_angstrom": 10.819, "positions_angstrom": {"Al": [[3.701, 8.623, 7.923], [9.716, 9.51, 6.561], [9.48, 9.007, 9.702], [0.973, 7.8, 7.247], [5.683, 5.589, 6.666]], "Ga": [[5.276, 6.457, 9.812], [6.731, 9.158, 8.779], [6.791, 2.812, 5.639], [6.567, 5.886, 1.673], [5.951, 1.16, 10.415], [9.409, 8.497, 2.347], [3.33, 5.97, 1.501], [7.984, 2.561, 1.44], [0.568, 5.097, 4.946]], "O": [[10.757, 9.896, 2.53], [1.429, 6.218, 1.212], [5.022, 5.217, 8.297], [9.33, 4.992, 5.095], [4.747, 2.544, 9.964], [2.295, 5.644, 4.318], [2.286, 8.941, 4.17], [10.103, 8.459, 8.019], [4.158, 10.237, 7.532], [2.866, 1.078, 0.317], [8.808, 8.139, 5.649], [6.53, 1.388, 1.312], [6.976, 6.722, 6.46], [9.096, 1.82, 0.039], [5.029, 10.134, 2.201], [6.843, 10.819, 4.522], [2.821, 7.632, 6.751], [0.777, 3.895, 6.519], [2.302, 9.013, 0.623], [10.72, 4.483, 3.004], [5.127, 8.616, 5.085], [4.295, 0.571, 4.793], [9.578, 10.222, 4.888], [5.779, 7.481, 0.841], [10.11, 7.203, 3.381], [7.572, 8.853, 2.993], [0.646, 9.224, 6.157], [3.7, 7.42, 2.722], [9.179, 5.525, 8.321], [6.737, 5.416, 10.486], [9.896, 0.375, 7.35], [7.027, 2.446, 3.849], [4.691, 5.861, 5.225], [2.22, 0.242, 2.957], [10.694, 1.605, 4.432], [3.526, 6.422, 10.525], [6.767, 4.17, 6.859], [5.878, 10.133, 10.3], [7.085, 6.224, 3.612], [2.567, 4.021, 1.679], [7.92, 7.924, 9.581], [7.889, 4.291, 1.914], [4.867, 5.136, 2.225], [10.378, 7.652, 10.534], [8.858, 1.278, 2.467], [8.425, 6.718, 1.396], [1.586, 3.915, 9.9], [0.605, 2.159, 1.394], [10.09, 4.738, 10.546], [0.24, 6.488, 6.237], [4.829, 3.287, 5.273], [1.175, 6.37, 8.59], [3.56, 2.878, 7.644], [4.389, 2.442, 2.591], [5.894, 1.609, 6.842], [8.591, 2.224, 6.033], [7.057, 9.589, 7.022], [7.07, 2.129, 9.208], [2.41, 2.964, 4.205], [5.168, 7.961, 8.682], [10.747, 10.384, 10.296], [10.192, 2.751, 8.317], [8.294, 10.315, 9.249], [2.153, 8.747, 8.9], [8.701, 9.557, 0.854], [1.677, 0.914, 6.047], [1.772, 0.993, 8.672]], "Sn": [[10.749, 2.018, 6.428], [2.795, 2.429, 9.506], [0.641, 4.294, 1.132], [1.561, 7.263, 10.348], [3.944, 4.335, 3.843], [7.002, 7.946, 4.739], [0.205, 4.593, 8.514], [3.166, 9.335, 2.408], [9.023, 6.393, 6.535], [5.546, 10.491, 6.145], [0.824, 10.404, 4.498], [8.66, 1.06, 4.401], [3.369, 7.357, 4.831], [3.3, 2.01, 5.811], [9.002, 5.569, 3.145], [10.137, 0.469, 1.197], [5.588, 3.197, 8.211], [1.898, 10.43, 10.034], [2.46, 2.056, 2.245], [5.625, 1.051, 3.214], [8.684, 6.202, 10.285], [6.663, 9.2, 1.191], [8.907, 1.315, 8.879]]}}, "run_times": ["melt and quench on the learned potential PET-MAD-S 1.6 (with VASP's single points, to correct its pressure), 6 runs (96 to 104 atoms): 2,966 to 6,087 s each on 16 vCPUs (AMD EPYC, Intel Xeon).", "r²SCAN+rVV10 relaxation in VASP, 6 runs (96 to 104 atoms): 691 to 4,136 s each on 16 vCPUs (AMD EPYC).", "r²SCAN response to a field in VASP, 4 runs (96 to 99 atoms): 2,522 to 3,142 s each on 16 vCPUs (AMD EPYC).", "r²SCAN+rVV10 force constants in VASP, 4 runs (96 to 99 atoms): 1,146 to 2,903 s each on 16 vCPUs (AMD EPYC).", "r²SCAN+rVV10 elastic constants in VASP, 5 runs (96 to 104 atoms): 2,039 to 2,726 s each on 16 vCPUs (AMD EPYC, Intel Xeon).", "HSE06 levels in VASP, 4 runs (96 to 99 atoms): 183 to 383 s each on 16 vCPUs (AMD EPYC, Intel Xeon).", "r²SCAN optical spectrum in VASP, 4 runs (96 to 99 atoms): 1,713 to 2,114 s each on 16 vCPUs (AMD EPYC).", "r²SCAN+rVV10 elastic constants in VASP, with no result: 4,181 s on 16 vCPUs (AMD EPYC)."]}